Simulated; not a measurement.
{"formula": "Sc2Mg2Au3", "space_group": "R-3m", "property": "relaxed structure and formation energy", "method": {"name": "r²SCAN", "program": "our DFT code", "known_error": "On alloys and other crystals with few anions or none in our tests, it missed measured formation enthalpies by 0.05 eV per atom and volumes by 1.5% on average. Its competing phases and elements may have used any of our builds. Put on one zero, their energies agreed within 0.13 meV per atom in nine of ten, but about one magnetic run in fifty ended in another state."}, "notes": ["A learned potential took the relaxation's first steps, and DFT finished it. No distortion of lower symmetry was looked for, except any that an order of spins or orbitals brings, so the crystal may be unstable against one.", "The values with spin–orbit coupling rest on a further run, with no atom moved. All the others leave it out. In our tests on six compounds, our DFT code and VASP differed by 0.01 eV per atom on average in the coupling's effect on the formation energy.", "The hull is built from a list of measured and predicted phases of these elements, in the same method. Most of those were relaxed by a learned potential and then loosely by DFT, which in a few left the potential's cell as it was.", "In our tests the cohesive energies of 22 transition metals missed by 0.4 eV per atom on average, and a compound carries its elements' errors in proportion.", "The states at the Fermi level are averaged over about 0.1 eV.", "A label such as Au1 counts that element's sites, in the structure's order.", "The formation energy is relative to hcp Sc (ferromagnetic in r²SCAN, unlike the real metal; the moments lower that metal by about 40 meV per Sc atom), hcp Mg and fcc Au.", "Our list of phases has no other structure of this formula, so none was compared."], "values": {"formation_energy_eV_per_atom": -0.638, "energy_above_hull_meV_per_atom": 94, "cohesive_energy_eV_per_atom": 3.74, "band_gap_eV": 0.0, "states_at_fermi_level_per_eV_per_atom": 0.58, "unenhanced_sommerfeld_coefficient_mJ_per_K2_per_mol_of_atoms": 1.38, "density_g_per_cm3": 8.46, "volume_Å3_per_atom": 20.45, "magnetic_order": "none", "formation_energy_with_spin_orbit_eV_per_atom": -0.669, "band_gap_with_spin_orbit_eV": 0.0, "states_at_fermi_level_with_spin_orbit_per_eV_per_atom": 0.58, "dimensions_of_bonding": 3, "is_polar": false, "nearest_neighbours_Å": {"Sc–Au": 2.77, "Mg–Au": 2.81}, "neighbours": {"Sc": "5 Au (3 at 2.77, 1 at 2.81 and 1 at 2.88 Å), 3 Mg at 3.32 Å and 3 Sc at 3.35 Å", "Mg": "7 Au (3 at 2.81, 3 at 2.92 and 1 at 3.01 Å), 3 Mg at 3.21 Å and 3 Sc at 3.32 Å", "Au1": "6 Mg at 2.81 Å and 2 Sc at 2.88 Å", "Au2": "4 Sc (3 at 2.77 and 1 at 2.81 Å) and 4 Mg (3 at 2.92 and 1 at 3.01 Å)"}, "shortest_distances_of_other_pairs_Å": {"Au–Au": 3.39}, "lowest_mixture_of_other_formulas": [{"formula": "ScMgAu2", "space_group": "Fm-3m", "share_of_atoms": 0.571, "formation_energy_eV_per_atom": -0.781, "structure_is_from": "the Materials Project"}, {"formula": "ScMgAu", "space_group": "Pnma", "share_of_atoms": 0.429, "formation_energy_eV_per_atom": -0.667, "structure_is_from": "OQMD"}], "energy_above_that_mixture_meV_per_atom": 94}, "structure": {"cell": {"a": 4.604, "c": 23.401}, "sites": [["Sc", "6c", 0, 0, 0.1232], ["Mg", "6c", 0, 0, 0.3718], ["Au", "3a", 0, 0, 0], ["Au", "6c", 0, 0, 0.2434]], "relaxed_in": "r²SCAN", "before_relaxation": {"source": "a calculated one from the Alexandria database", "space_group": "R-3m", "cell": {"a": 4.639, "c": 23.546}, "sites": [["Sc", "6c", 0, 0, 0.1236], ["Mg", "6c", 0, 0, 0.3729], ["Au", "3a", 0, 0, 0], ["Au", "6c", 0, 0, 0.2433]]}}, "notes_on_the_results": {"notes": ["No lower state came from starting with parallel or opposed spins."]}, "run_times": {"relaxation_and_ground_state": ["The learned potential PET-MAD, first guess at the structure, which DFT may not use (7 atoms): 15 s on 4 vCPUs (AMD EPYC).", "Our DFT code, r²SCAN single point, 9 runs: from 7 s (7 atoms, 256 k-points, light settings) to 36 s (14 atoms, 128 k-points, spin-polarised, light settings) on 4 vCPUs (Intel Xeon), summing to 3.0 min.", "Our DFT code, r²SCAN single point, 2 runs (14 atoms, 128 k-points, spin-polarised, light settings): 9 to 16 s each on 16 vCPUs.", "Our DFT code, r²SCAN relaxation (7 atoms, 256 k-points, 5 steps): 17 s on 4 vCPUs (Intel Xeon).", "Our DFT code, r²SCAN single point with band energies (7 atoms, 392 k-points, bands at 154 k-points): 30 s on 4 vCPUs (Intel Xeon).", "Our DFT code, r²SCAN single point with density of states (7 atoms, 196 k-points, 1,568-point k-mesh for the density of states): 17 s on 4 vCPUs (Intel Xeon).", "Our DFT code, r²SCAN+SOC single point with density of states (7 atoms, 196 k-points, 1,568-point k-mesh for the density of states): 20 s on 16 vCPUs (Intel Xeon).", "Together these used 29 vCPU-minutes."]}}